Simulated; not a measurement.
{"formula": "SrPdF6", "space_group": "R-3", "property": "effective masses", "method": {"name": "r²SCAN without spin–orbit coupling or phonons, as the bare bands' conductivity masses, averaged over each edge's carriers at 300 K", "program": "The DFT code and BoltzTraP2 26.3.1"}, "notes": ["A carrier's mass is the harmonic mean over directions.", "The distance to the next band is the least at one k-point, among the states within 0.1 eV of the edge.", "Coordinates of k are in the reciprocal axes of the conventional cell.", "The remaining notes are on the crystal's structure and ground state.", "In our tests on compounds of Rh, Ir, Pd, Pt or Au with oxygen or a halogen, the gap in r²SCAN was typically 30 to 50% narrower than HSE06's, which may itself be too wide."], "caution": "Some of these results are doubtful; see the notes after them.", "structure": {"cell": {"a": 5.281, "c": 15.099}, "sites": [["Sr", "3a", 0, 0, 0], ["Pd", "3b", 0, 0, 0.5], ["F", "18f", 0.0352, 0.3088, 0.4254]], "relaxed_in": "r²SCAN", "starting_structure": "a calculated one, made by putting other elements into a structure from the Materials Project or the Crystallography Open Database and relaxing it with the learned potential PET-OMat"}, "values": {"electron_mass_mₑ": 5.9, "electron_masses_by_direction_mₑ": {"in the ab plane": 5.6, "along c": 6.8}, "electron_density_of_states_mass_mₑ": 11, "effective_density_of_conduction_states_at_300_K_per_cm3": 9.5e+20, "conduction_bottom_at": "zone-boundary point k = (0, 0.5, 1)", "distance_to_the_next_conduction_band_eV": 0.0, "hole_mass_mₑ": 6.5, "hole_masses_by_direction_mₑ": {"in the ab plane": 6.7, "along c": 6.2}, "hole_density_of_states_mass_mₑ": 15, "effective_density_of_valence_states_at_300_K_per_cm3": 1.5e+21, "valence_top_at": "zone-boundary point k = (0.5, 0, 0.5)", "distance_to_the_next_valence_band_eV": 0.03}, "ground_state": {"method": "r²SCAN", "program": "dft", "energy_above_hull_meV_per_atom": 37, "magnetic_order": "none"}, "notes_on_the_results": {"notes": ["The remaining notes are on the crystal's structure and ground state.", "The crystal lies 37 meV per atom above another structure of this formula, one built by analogy with a form of BaIrF₆, in space group R-3 too but with its atoms arranged differently."], "on_the_method": {"known_error": "We have no test on bands as narrow as its electrons' and holes', whose masses depend strongly on the functional, and whose real carriers often hop as small polarons."}}, "run_times": {"this_property": ["r²SCAN single point with band energies, 2 runs (8 atoms, 98 k-points): 10 s (bands at 28 k-points) and 12 s (bands at 78 k-points) on 4 vCPUs (AMD EPYC).", "r²SCAN single point with band energies, 3 runs (8 atoms, 98 k-points): from 10 s (bands at 300 k-points) to 11 s (bands at 320 k-points) on 16 vCPUs (AMD EPYC), summing to 31 s.", "BoltzTraP2, band interpolation and Boltzmann transport (8 atoms, 5 bands, 366 irreducible k-points): 8 s on 4 vCPUs (Intel Xeon).", "Together these used 10 vCPU-minutes."]}}